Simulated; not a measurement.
{"formula": "La4Mn3TiO12", "space_group": "P-1", "property": "a calculation that gave no result", "of": {"calculation": "magnetocrystalline anisotropy", "settings": {"functional": "r2SCAN", "self-consistent": false}}, "method": {"name": "magnetocrystalline anisotropy, for the crystal as relaxed in r²SCAN+U (U = 1.7 eV on Mn and 1.4 eV on Ti)", "program": "dft"}, "notes": ["The remaining notes are on the crystal's structure and ground state.", "In our tests on oxides, the gap in r²SCAN with a U missed measured ones by 0.5 eV on average, and was about as often too wide as too narrow.", "r²SCAN+U can choose the wrong magnetic order, or give one to a crystal that really has none."], "structure": {"cell": {"a": 5.575, "b": 5.716, "c": 7.865, "alpha": 90.49, "beta": 90.17, "gamma": 89.68}, "sites": [["La", "2i", 0.0112, 0.5487, 0.7527], ["La", "2i", 0.4938, 0.0428, 0.7544], ["Mn", "1a", 0, 0, 0], ["Mn", "1b", 0, 0, 0.5], ["Mn", "1e", 0.5, 0.5, 0], ["Ti", "1h", 0.5, 0.5, 0.5], ["O", "2i", 0.0794, 0.0195, 0.2402], ["O", "2i", 0.2182, 0.3068, 0.5425], ["O", "2i", 0.2275, 0.3059, 0.9574], ["O", "2i", 0.282, 0.7997, 0.9577], ["O", "2i", 0.3074, 0.7824, 0.546], ["O", "2i", 0.4154, 0.5214, 0.2555]], "relaxed_in": "r²SCAN+U (U = 1.7 eV on Mn and 1.4 eV on Ti)", "starting_structure": "a guess, made by putting other elements into another crystal's structure, and relaxing or resizing it with learned potentials"}, "ground_state": {"method": "r²SCAN+U", "program": "dft", "energy_above_hull_meV_per_atom": 0, "magnetic_order": "ferromagnetic"}, "notes_on_the_results": {"notes": ["The anisotropy is not settled, since the spins' response to spin–orbit coupling comes out unstable. An unstable response may be the method's fault, or the calculated collinear order may be no minimum."]}, "run_times": {"this_calculation": ["r²SCAN single point with force-theorem magnetic anisotropy, stopped by an error, 3 runs (20 atoms, 64 k-points, spin-polarised): 66 s to 2.3 min each on 16 vCPUs (AMD EPYC), summing to 4.5 min."]}}